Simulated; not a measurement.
{"formula": "SrNbIr2Al", "space_group": "I-4m2", "property": "Mössbauer parameters", "of": {"nucleus": "193Ir"}, "method": {"name": "r²SCAN", "program": "dft", "known_error": "These runs use's own PAW data, which differ from the ground state's."}, "notes": ["Spin–orbit coupling is left out, which can move the gradients at and beside Ir. In our tests it moved some heavy elements' by next to nothing, and Bi's in Bi₂Se₃ by over half.", "Where the asymmetry is near 1, the signs and Vzz's axis say little."], "structure": {"cell": {"a": 4.256, "c": 11.075}, "sites": [["Sr", "2a", 0, 0, 0], ["Nb", "2c", 0, 0.5, 0.25], ["Ir", "4e", 0, 0, 0.3817], ["Al", "2d", 0, 0.5, 0.75]], "relaxed_in": "r²SCAN", "starting_structure": "a calculated one from the Alexandria database"}, "values": {"sites": {"Ir": {"isomer_shift_mm_per_s": 2.21, "quadrupole_splitting_mm_per_s": 3.06, "Vzz_1e21_V_per_m2": 17.4, "asymmetry": 0.94, "Vzz_axis": "at right angles to c"}}}, "ground_state": {"method": "r²SCAN", "program": "dft", "energy_above_hull_meV_per_atom": 55, "magnetic_order": "none"}, "notes_on_the_results": {"notes": ["The parameters are for atoms at rest. Velocities are for the γ ray of 73 keV. The splitting has the sign of eQVzz, for the ground level's tabulated quadrupole moment Q of +751 mb (Stone, IAEA, INDC(NDS)-0833, 2021).", "By Löwdin's projections in the DFT code, Ir's d orbitals hold 8.04 electrons, and dxy + dx²−y² − (dxz + dyz)/2 − dz² is +0.03, with z along the axis of Vzz. These counts move charge from anions to cations, so they compare only between sites with like neighbours, and to about 0.03 electron. A positive imbalance makes Vzz more positive, but uneven p orbitals, which aren't counted, often outweigh it.", "The isomer shift is against Ir metal, from the density at the nucleus by a straight line that is fitted to the measured shifts of 7 sites. So few sites make the known error itself unsure, and five of them are complex ions, which we calculated in salts of our own choice."]}, "run_times": {"this_property": ["r²SCAN single point with electric field gradients (5 atoms, 4,000 k-points): 2.8 min on 4 vCPUs (Intel Xeon).", "r²SCAN single point with electric field gradients on a coarser k-mesh as a check (5 atoms, 1,944 k-points): 40 s on 4 vCPUs (Intel Xeon).", "r²SCAN single point (5 atoms, 864 k-points): 19 s on 4 vCPUs (AMD EPYC).", "Together these used 15 vCPU-minutes."]}}